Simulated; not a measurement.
{"material": "AlN with La on 16.7% of the cation sites, as a (0001) film at +2% biaxial strain", "series": ["AlN with 8 X on cation sites, in a cell of 48 formula units, as a film at +2% strain: the element X changes", "AlN with n La on cation sites, in a cell of 48 formula units, as a film at +2% strain: the number n changes", "AlN with 8 La on cation sites, in a cell of 48 formula units, as a film: the strain changes", "Wurtzites with 8 La on cation sites, in a cell of 48 formula units, as a film at +2% strain: the host changes"], "method": "Plane-wave PAW DFT in our DFT code, with static nuclei, in a neutral periodic cell of 48 formula units, Al40La8N48. Structures were searched with the learned potential PET-MAD, which also proposed the steps, and relaxed on r²SCAN+rVV10's forces at the k-point (¼, ¼, ¼). Values in r²SCAN, PBEsol and LDA are each relaxed again in that functional, on its own lattice, and HSE06's are single points on the r²SCAN+rVV10 structures. Energies, gaps and charges are taken on four k-points that include Γ, after a search for lower electronic states, which also tries spin in the main method, and in the others if the gap is narrow. A gap is between the last filled and the first empty level there, a defect's included. The smooth cutoff is centred at 570 eV, or 510 eV in HSE06. The film is a bulk cell with no surfaces, whose plane is held at this strain from the same composition's stress-free wurtzite phase (positive is tensile). Its height is free. The cations are in one fixed quasi-random arrangement. Coordinations are Hoppe's effective ones, with their weighted bond lengths. The dopants' and vacancies' sites aren't searched again in the reversed state, so it can differ in energy. Uniform reversal is a climbing elastic band on which the columns of atoms along c are held in step. The atoms are otherwise free. A barrier is its top over the starting state. That top wasn't tested for a second unstable direction, so a lower way may lie beside it. The polarisation is half the charge that a reversal moves along c, by Berry phases. Those phases, and the images' and the reversed state's energies, are at (¼, ¼, ¼). The steepest slope is the field along c at which the band's own path would run downhill throughout. Nothing is relaxed in a field, so it only estimates the intrinsic coercive field. Real films switch by nuclei and moving walls, at lower fields. The free path holds no atoms, and its barrier depends on the cell's size. It was searched with PET-MAD, on which its way between the saddles rests. The other methods have only the saddle that is highest in the main one.", "known_errors": ["The checks against measurements give mean differences, for r²SCAN+rVV10 unless another method is named. Our marks were set beforehand. A value's is in brackets, and changes between compositions or stresses have to be within 50% of their size, with 80% going the right way.", "The polarisation, against the remanent one of AlScN, AlBN, AlYN, AlGdN, GaScN and ZnMgO films: 7% off on 15 values (mark 10%); the changes are 37% off; 6 of 6 go the right way. This met our marks.", "The steepest slope of a uniform reversal's energy against its polarisation, in stress-free cells, against alloy films' coercive fields: 4.0 times as large on 9 values (mark 50%). This missed our marks. In clamped AlScN it's 6 times. Films switch by nuclei and moving walls.", "That slope's relative changes, against those of coercive fields: the changes are 39% off; 12 of 14 go the right way. This met our marks.", "Barriers have no measured values. Other dopants weren't checked, nor the effects of vacancies.", "VASP's r²SCAN+rVV10 differs by 1% on 6 barriers (of 228 meV per formula unit on average).", "In undoped crystals, on 24 barriers (of 409 meV per formula unit on average), the differences from the RPA are 3% for r²SCAN+rVV10, 4% for r²SCAN, 8% for PBEsol, 4% for LDA and 2% for HSE06.", "The free path is searched twice, the second time harder, and the lower sound one is kept. ", "Our DFT code warns that the Berry phases' mesh is coarse, but 2×2×4 k-points changed 7 polarisations by 0.2% at most.", "Another quasi-random arrangement of the dopants changed 12 uniform barriers by 4% on average, and 19 meV per formula unit at most."], "starting_state": {"r²SCAN+rVV10": {"a_A": 3.31, "c_A": 5.121, "c_over_a": 1.547, "mean_u": 0.3882, "least_and_most_buckling_of_a_column_A": [0.08, 0.73], "volume_per_cation_site_A3": 24.3, "by_element": {"Al": {"coordination": 3.9, "bond_A": 1.932, "bader_charge_e": 2.48}, "La": {"coordination": 4.2, "bond_A": 2.361, "bader_charge_e": 1.82}, "N": {"coordination": 3.5, "bond_A": 1.943, "bader_charge_e": -2.37}}, "mean_stress_in_the_plane_GPa": 6.5}, "gap_eV": {"r²SCAN+rVV10": 2.78, "HSE06": 3.58}}, "uniform_reversal": {"by the layered hexagonal structure": {"motion": "Each buckled layer flattens, and buckles the other way.", "barrier_meV_per_formula_unit": {"r²SCAN+rVV10": 350.7, "r²SCAN": 348.2, "PBEsol": 315.6, "LDA": 327.1, "HSE06": 343.9}, "polarisation_uC_per_cm2": {"r²SCAN+rVV10": 113.9, "r²SCAN": 113.7, "PBEsol": 112.1, "LDA": 113.8}, "steepest_slope_as_a_field_there_and_back_MV_per_cm": {"r²SCAN+rVV10": [30.2, 28.7], "r²SCAN": [30.9, 28.4], "PBEsol": [26.8, 25.4], "LDA": [28.3, 26.2]}, "reversed_state's_energy_meV_per_formula_unit": {"r²SCAN+rVV10": 9.9, "r²SCAN": 9.5, "PBEsol": 9.3, "LDA": 10.0}, "r²SCAN+rVV10": {"anions'_mean_travel_against_the_cations_A": 1.147, "effective_charge_of_an_anion_over_that_travel_e": -3.01, "images": {"charge_switched_uC_per_cm2": [0.0, 1.0, 3.2, 13.8, 37.8, 72.9, 112.7, 152.9, 188.7, 214.3, 225.4, 227.1, 227.8], "energy_meV_per_formula_unit": [0.0, 8.5, 21.8, 62.8, 168.2, 298.1, 350.9, 298.5, 170.9, 64.2, 25.0, 16.8, 9.9], "largest_force_left_eV_per_A": 0.07}}, "top": {"r²SCAN+rVV10": {"a_A": 3.31, "c_A": 4.87, "c_over_a": 1.471, "mean_u": 0.4989, "least_and_most_buckling_of_a_column_A": [-0.03, 0.02], "volume_per_cation_site_A3": 23.1, "by_element": {"Al": {"coordination": 3.6, "bond_A": 1.876, "bader_charge_e": 2.49}, "La": {"coordination": 4.3, "bond_A": 2.337, "bader_charge_e": 1.82}, "N": {"coordination": 3.1, "bond_A": 1.874, "bader_charge_e": -2.38}}, "mean_stress_in_the_plane_GPa": -10.8}, "gap_eV": {"r²SCAN+rVV10": 2.44, "HSE06": 3.21}}}}, "lowest_free_path_found": {"search": "PET-MAD relaxed 10 paths, towards 1 reversed state. The one that was kept, by its r²SCAN+rVV10 top, began as the route by the layered hexagonal structure, taken by single columns. It has 20 high summits in PET-MAD, of which r²SCAN+rVV10 refined 1.", "barrier_meV_per_formula_unit": {"r²SCAN+rVV10": 34.8, "r²SCAN": 32.8, "PBEsol": 34.3, "LDA": 36.4, "HSE06": 32.7}, "r²SCAN+rVV10": {"barrier_eV_per_cell": 1.67, "barrier_over_the_lowest_uniform_one": 0.1, "columns_at_the_top": {"under a fifth of the way": 1, "on their way": 1, "over four fifths of the way": 22}}, "top": {"r²SCAN+rVV10": {"a_A": 3.31, "c_A": 5.14, "c_over_a": 1.553, "mean_u": 0.5962, "least_and_most_buckling_of_a_column_A": [-0.75, 0.65], "volume_per_cation_site_A3": 24.39, "by_element": {"Al": {"coordination": 3.9, "bond_A": 1.924, "bader_charge_e": 2.48}, "La": {"coordination": 4.2, "bond_A": 2.362, "bader_charge_e": 1.84}, "N": {"coordination": 3.4, "bond_A": 1.933, "bader_charge_e": -2.37}}, "mean_stress_in_the_plane_GPa": 5.1}, "gap_eV": {"r²SCAN+rVV10": 2.61, "HSE06": 3.4}}}, "changes": {"from": "AlN with La on 16.7% of the cation sites, as a (0001) film at 0% biaxial strain", "the barrier to uniform reversal by the layered hexagonal structure, in meV per formula unit": {"r²SCAN+rVV10": -85.5, "r²SCAN": -80.4, "PBEsol": -94.8, "LDA": -97.3, "HSE06": -87.6, "methods_agree_on_the_sign": "yes"}, "the barrier on the lowest free path found, in meV per formula unit": {"r²SCAN+rVV10": -9.5, "r²SCAN": -7.7, "PBEsol": -10.4, "LDA": -10.2, "HSE06": -7.7, "methods_agree_on_the_sign": "yes"}, "the polarisation that reverses by the layered hexagonal structure, in μC/cm²": {"r²SCAN+rVV10": -8.4, "r²SCAN": -8.2, "PBEsol": -9.0, "LDA": -9.3, "methods_agree_on_the_sign": "yes"}}, "r²SCAN+rVV10_structure_at_the_top_by_the_layered_hexagonal_structure": {"cell_A": [[9.931, 0.0, 0.0], [0.0, 11.467, 0.0], [0.0, 0.0, 9.739]], "fractional_positions": {"Al": "0.9957 0.0135 0.9521; 0.1542 0.2392 0.9649; 0.9965 0.1630 0.2266; 0.1716 0.4092 0.1681; 0.9962 0.0040 0.4984; 0.1512 0.2516 0.4750; 0.9902 0.1691 0.7220; 0.1604 0.3961 0.7575; 0.0010 0.4964 0.9326; 0.0819 0.7953 0.9703; 0.0103 0.6807 0.2191; 0.1591 0.9399 0.1812; 0.9944 0.5012 0.5255; 0.1544 0.7554 0.4743; 0.9849 0.6731 0.7398; 0.1562 0.9317 0.7589; 0.3369 0.0035 0.9661; 0.5114 0.2405 0.9949; 0.3255 0.1777 0.1860; 0.5166 0.3974 0.1980; 0.5030 0.2491 0.4366; 0.3293 0.1606 0.7534; 0.3510 0.4762 0.9734; 0.5038 0.7485 0.9343; 0.4950 0.9394 0.2262; 0.5007 0.7549 0.5148; 0.5048 0.9244 0.7223; 0.8282 0.2547 0.9654; 0.6767 0.1572 0.2500; 0.6706 0.9972 0.4800; 0.8332 0.2518 0.4894; 0.6683 0.1544 0.6986; 0.8351 0.4163 0.7282; 0.6747 0.4997 0.9661; 0.8338 0.7384 0.9717; 0.8518 0.9191 0.2721; 0.6736 0.5026 0.4739; 0.8408 0.7447 0.4906; 0.6766 0.6724 0.7249; 0.8388 0.9139 0.6879", "La": "0.3219 0.0106 0.4742; 0.5166 0.3949 0.7119; 0.3130 0.6651 0.1966; 0.3115 0.4841 0.4405; 0.3011 0.6654 0.7400; 0.6918 0.9842 0.9782; 0.8709 0.4261 0.2325; 0.6531 0.6825 0.2261", "N": "0.9985 0.0087 0.2269; 0.1502 0.2469 0.1857; 0.9988 0.1639 0.4948; 0.1138 0.3994 0.4662; 0.9913 0.0067 0.7220; 0.1605 0.2351 0.7527; 0.9812 0.1698 0.9529; 0.1620 0.4091 0.9603; 0.0736 0.5352 0.2252; 0.1328 0.7848 0.1614; 0.0087 0.6608 0.5048; 0.1322 0.9068 0.4719; 0.0056 0.4962 0.7322; 0.1172 0.7796 0.7812; 0.9803 0.6512 0.9530; 0.1628 0.9532 0.9679; 0.3297 0.0152 0.2033; 0.5082 0.2318 0.2142; 0.3253 0.2167 0.4591; 0.5347 0.4062 0.4405; 0.3247 0.9983 0.7367; 0.4981 0.2008 0.7138; 0.3373 0.1713 0.9775; 0.5158 0.3985 0.9691; 0.3450 0.4501 0.1838; 0.4753 0.7907 0.2252; 0.3258 0.6977 0.4799; 0.5201 0.9130 0.5025; 0.3123 0.4692 0.7259; 0.5181 0.7582 0.7223; 0.3772 0.6357 0.9637; 0.4815 0.9082 0.9450; 0.6740 0.9932 0.2449; 0.8364 0.2323 0.2501; 0.6657 0.1624 0.4684; 0.8303 0.4233 0.5011; 0.6815 0.9958 0.7134; 0.8232 0.2514 0.7024; 0.6748 0.1771 0.9783; 0.8450 0.4120 0.9591; 0.6627 0.4878 0.1796; 0.8618 0.7590 0.2676; 0.6626 0.6623 0.4893; 0.8364 0.9200 0.4813; 0.6978 0.5178 0.7580; 0.8317 0.7545 0.6927; 0.6700 0.6794 0.9601; 0.8995 0.8817 0.9772"}}, "run_times": ["one route's r²SCAN+rVV10 relaxations and elastic bands in our DFT code, with starts and steps from PET-MAD (96 atoms): 1,591 s on 8 vCPUs (Intel Xeon).", "a search for paths with PET-MAD, and its r²SCAN+rVV10 saddles in our DFT code, 2 runs (96 atoms): 2,817 to 4,626 s each on 16 vCPUs (Intel Xeon).", "r²SCAN+rVV10 single points in our DFT code, with a search for lower electronic states and Bader charges (96 atoms): 492 s on 8 vCPUs (Intel Xeon).", "the phases, bands and saddle relaxed again in r²SCAN, in our DFT code, with steps from PET-MAD (96 atoms): 656 s on 8 vCPUs (Intel Xeon).", "r²SCAN single points in our DFT code, with a search for lower electronic states (96 atoms): 90 s on 8 vCPUs (Intel Xeon).", "the phases, bands and saddle relaxed again in PBEsol, in our DFT code, with steps from PET-MAD (96 atoms): 584 s on 8 vCPUs (Intel Xeon).", "PBEsol single points in our DFT code, with a search for lower electronic states (96 atoms): 74 s on 8 vCPUs (Intel Xeon).", "the phases, bands and saddle relaxed again in LDA, in our DFT code, with steps from PET-MAD (96 atoms): 547 s on 8 vCPUs (Intel Xeon).", "LDA single points in our DFT code, with a search for lower electronic states (96 atoms): 98 s on 8 vCPUs (Intel Xeon).", "HSE06 single points in our DFT code, with a search for lower electronic states (96 atoms): 1,387 s on 16 vCPUs (Intel Xeon).", "r²SCAN+rVV10 single points in our DFT code, with a search for lower electronic states and Berry phases (96 atoms): 199 s on 8 vCPUs (Intel Xeon).", "r²SCAN single points in our DFT code, with a search for lower electronic states and Berry phases (96 atoms): 418 s on 8 vCPUs (Intel Xeon).", "PBEsol single points in our DFT code, with a search for lower electronic states and Berry phases (96 atoms): 109 s on 8 vCPUs (Intel Xeon).", "LDA single points in our DFT code, with a search for lower electronic states and Berry phases (96 atoms): 123 s on 8 vCPUs (Intel Xeon)."]}